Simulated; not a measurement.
{"formula": "Mg6ZnAl", "space_group": "P-6m2", "property": "relaxed structure and formation energy", "method": {"name": "r²SCAN", "program": "dft", "known_error": "On alloys and other crystals with few anions or none in our tests, it missed measured formation enthalpies by 0.05 eV per atom and volumes by 1.5% on average. Its competing phases and elements may have used any of our builds. Put on one zero, their energies agreed within 0.13 meV per atom in nine of ten, but about one magnetic run in fifty ended in another state."}, "notes": ["A learned potential took the relaxation's first steps, and DFT finished it. No distortion of lower symmetry was looked for, except any that an order of spins or orbitals brings, so the crystal may be unstable against one.", "The hull is built from a list of measured and predicted phases of these elements, in the same method. Most of those were relaxed by a learned potential and then loosely by DFT, which in a few left the potential's cell as it was.", "The states at the Fermi level are averaged over about 0.1 eV.", "A label such as Mg1 counts that element's sites, in the structure's order.", "The formation energy is relative to hcp Mg, hcp Zn and fcc Al."], "values": {"formation_energy_eV_per_atom": -0.01, "energy_above_hull_meV_per_atom": 29, "cohesive_energy_eV_per_atom": 1.93, "band_gap_eV": 0.0, "states_at_fermi_level_per_eV_per_atom": 0.35, "unenhanced_sommerfeld_coefficient_mJ_per_K2_per_mol_of_atoms": 0.82, "density_g_per_cm3": 2.46, "volume_Å3_per_atom": 20.14, "magnetic_order": "none", "dimensions_of_bonding": 3, "is_polar": false, "nearest_neighbours_Å": {"Mg–Mg": 3.0, "Mg–Zn": 3.01, "Mg–Al": 3.02}, "neighbours": {"Mg1": "2 Al at 3.02 Å, 8 Mg (2 at 3.02, 4 at 3.06 and 2 at 3.12 Å) and 2 Zn at 3.07 Å [anticuboctahedron]", "Mg2": "8 Mg (2 at 3.00, 4 at 3.06 and 2 at 3.15 Å), 2 Zn at 3.01 Å and 2 Al at 3.07 Å [anticuboctahedron]", "Zn": "12 Mg (6 at 3.01 and 6 at 3.07 Å) [anticuboctahedron]", "Al": "12 Mg (6 at 3.02 and 6 at 3.07 Å) [anticuboctahedron]"}, "lowest_mixture_of_other_formulas": [{"formula": "Mg", "share_of_atoms": 0.469}, {"formula": "Mg3Zn2Al", "space_group": "Fd-3m", "share_of_atoms": 0.375, "formation_energy_eV_per_atom": -0.094, "structure_is_by_analogy": true}, {"formula": "Mg3Al2", "space_group": "P4_132", "share_of_atoms": 0.156, "formation_energy_eV_per_atom": -0.018, "structure_is_from": "OQMD"}], "energy_above_that_mixture_meV_per_atom": 29}, "structure": {"cell": {"a": 6.144, "c": 4.928}, "sites": [["Mg", "3j", 0.4973, 0.5027, 0], ["Mg", "3k", 0.8374, 0.1626, 0.5], ["Zn", "1a", 0, 0, 0], ["Al", "1d", "1/3", "2/3", 0.5]], "relaxed_in": "r²SCAN", "before_relaxation": {"source": "a guess, made by putting other elements into a known structure and scaling its cell", "space_group": "P-6m2", "cell": {"a": 6.197, "c": 5.01}, "sites": [["Mg", "3j", 0.5001, 0.4999, 0], ["Mg", "3k", 0.8341, 0.1659, 0.5], ["Zn", "1a", 0, 0, 0], ["Al", "1d", "1/3", "2/3", 0.5]]}}, "notes_on_the_results": {"notes": ["Another structure of this formula, one from the Materials Project in space group Amm2, lies 30 meV per atom above the crystal.", "No moments survive from a start with parallel spins."]}, "run_times": {"relaxation_and_ground_state": ["The learned potential PET-MAD, first guess at the structure, which DFT may not use (8 atoms): 10 s on 4 vCPUs (AMD EPYC).", "r²SCAN single point, 4 runs (8 atoms): from 7 s (252 k-points, light settings) to 13 s (252 k-points, spin-polarised, light settings) on 4 vCPUs (AMD EPYC), summing to 44 s.", "r²SCAN relaxation (8 atoms, 288 k-points, 4 steps): 14 s on 4 vCPUs (AMD EPYC).", "r²SCAN relaxation (8 atoms, 640 k-points, 4 steps): 11 s on 16 vCPUs (AMD EPYC).", "r²SCAN single point with band energies (8 atoms, 392 k-points, bands at 136 k-points): 20 s on 4 vCPUs (AMD EPYC).", "Together these used 8.8 vCPU-minutes."]}}